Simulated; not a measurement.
{"material": "amorphous Si₉₄Mg₆ oxynitride with 73% N", "family": "silicate glasses and oxynitrides", "design": {"base": "Si", "second": "Mg", "second_percent": 6, "third": null, "third_percent": 0, "fourth": null, "fourth_percent": 0, "nitrogen": 73}, "nominal_atomic_percent": {"Mg": 2.48, "N": 42.85, "O": 15.85, "Si": 38.82}, "method": "The learned potential PET-MAD-S 1.6 cooled 6 melts of about 100 atoms (starting temperature 3600 to 4200 K) at 79 to 93 K/ps, with its pressure corrected to DFT's, to 45% of their starting temperature, and then to 300 K in a few ps. r²SCAN+rVV10 then relaxed each glass's atoms and volume at 0 K. Springs kept the hot anions from pairing. So fast a quench leaves more disorder than a real glass has, and the composition may really crystallise or unmix. VASP then calculated the cells in r²SCAN+rVV10 at one k-point, without spin. A learned potential proposes how the ions follow a strain or a field, and directions in which it slides are pinned. That can leave one cell's modulus a fifth too high. The moduli are Voigt's averages, an upper bound. Neighbours are counted within 1.32 times the cation's usual distance to its three nearest anions, and their means are over the cations. The mean bond length averages each kind of bond's median. The formation energy is from the elements' crystals and molecules, with no correction. The electrons' responses are plain r²SCAN's. The spectrum is of independent electrons on a finer mesh, with the empty bands raised by HSE06's shift. Tauc's line is fitted where α is 30,000 to 200,000 per cm, and no gap is given where it ends well below the cells' lowest transitions. The index is at 633 nm, from ε∞ in a finite field, with that spectrum's dispersion.", "check_against_measurements": {"summary": "Against measurements on dense films and bulk glasses of oxides and oxynitrides, this method's mean error, and its root-mean-square error in a change, were: density 1% low and 5% (45 cases); Young's modulus 18% low and 21% (29 cases); index 1% high and 3% (34 cases); dielectric constant κ 3% low and 37% (76 cases); Tauc gap 13% low and 23% (31 cases, and 1 with no value). Over amorphous materials of all sorts, they were 1% high and 2% for 50 bond lengths, and 1% high and 13% for 53 coordination numbers. No formation energy or thermal conductivity was compared.", "properties": {"density": {"bar": "met", "least_change_taken_as_resolved": "12%"}, "Young's modulus": {"bar": "missed, with an error in a change of 21% (23% among films), against a bar of 11% and 64% for predicting no change", "least_change_taken_as_resolved": "26%"}, "refractive index": {"bar": "missed, with an error in a change of 4.1% among films, against a bar of 3.5% and 19% for predicting no change", "least_change_taken_as_resolved": "7%"}, "dielectric constant κ": {"bar": "missed, with an error in a change of 37% (45% among films), against a bar of 15% and 90% for predicting no change", "least_change_taken_as_resolved": "45%"}, "Tauc gap": {"bar": "missed, with an error in a change of 23%, against a bar of 9% and 39% for predicting no change", "least_change_taken_as_resolved": "26%"}, "mean bond length": {"bar": "missed, with an error in a change of 2.7% among films, against a bar of 2% and 22% for predicting no change", "least_change_taken_as_resolved": "4%"}, "mean coordination number": {"bar": "missed, with an error in a change of 13% (15% among films), against a bar of 10% and 69% for predicting no change", "least_change_taken_as_resolved": "17%"}}}, "density_g_per_cm3": {"mean": 2.871, "standard_error": 0.032, "cells": 6}, "youngs_modulus_gpa": {"mean": 195.871, "standard_error": 8.277, "cells": 6}, "refractive_index": {"mean": 1.885, "standard_error": 0.008, "cells": 4}, "static_dielectric_constant": {"mean": 7.449, "standard_error": 0.242, "cells": 4}, "tauc_gap_ev": {"mean": 4.772, "standard_error": 0.186, "cells": 4}, "mean_coordination": {"mean": 4.044, "standard_error": 0.012, "cells": 6}, "mean_bond_length_angstrom": {"mean": 1.742, "standard_error": 0.004, "cells": 6}, "formation_energy_ev_per_atom": {"mean": -1.513, "standard_error": 0.011, "cells": 6}, "neighbours": {"Mg": {"N": {"number": 3.067, "median_distance_angstrom": 2.11}, "O": {"number": 1.4, "median_distance_angstrom": 2.076}}, "N": {"Mg": {"number": 0.178, "median_distance_angstrom": 2.11}, "Si": {"number": 2.903, "median_distance_angstrom": 1.737}}, "O": {"Mg": {"number": 0.219, "median_distance_angstrom": 2.076}, "Si": {"number": 1.99, "median_distance_angstrom": 1.635}}, "Si": {"N": {"number": 3.201, "median_distance_angstrom": 1.737}, "O": {"number": 0.816, "median_distance_angstrom": 1.635}}}, "spectrum": {"note": "Near and below the gap it includes the defect states that so fast a quench leaves.", "photon_energy_ev": [3.8, 4.3, 4.8, 5.3, 5.8, 6.3, 6.8, 7.3, 7.8], "epsilon_2": [0.005, 0.023, 0.068, 0.181, 0.344, 0.681, 1.107, 1.702, 2.224]}, "notes_on_the_results": {"remarks": ["HSE06's highest filled and lowest empty levels at Γ, which may be a defect's, lie 3.61, 4.61, 3.79, 4.63 eV apart in the cells. It puts the six levels on each side of the gap 0.93 eV further apart, on average, than r²SCAN does.", "Tauc's line is fitted to the cells' mean r²SCAN spectrum of independent electrons, raised by that much, where α is 30,000 to 200,000 cm⁻¹. α first reaches 10,000 cm⁻¹ at 4.90 eV and 100,000 cm⁻¹ at 6.35 eV.", "The cells' own indices are 1.861, 1.897, 1.897, 1.883, and those cells' mean density is 2.845 g/cm³."]}, "run_times": ["melt and quench on the learned potential PET-MAD-S 1.6 (with VASP's single points, to correct its pressure), 6 runs (99 to 102 atoms): 6,248 to 6,524 s each on 4 vCPUs (AMD EPYC).", "r²SCAN+rVV10 relaxation in VASP, 6 runs (99 to 102 atoms): 170 to 703 s each on 16 vCPUs (AMD EPYC, Intel Xeon).", "r²SCAN response to a field in VASP, 4 runs (99 to 102 atoms): 433 to 701 s each on 16 vCPUs (AMD EPYC, Intel Xeon).", "r²SCAN+rVV10 force constants in VASP, 4 runs (99 to 102 atoms): 427 to 550 s each on 16 vCPUs (AMD EPYC).", "r²SCAN+rVV10 elastic constants in VASP, 6 runs (99 to 102 atoms): 523 to 985 s each on 16 vCPUs (AMD EPYC, Intel Xeon).", "HSE06 levels in VASP, 4 runs (99 to 102 atoms): 69 to 113 s each on 16 vCPUs (AMD EPYC).", "r²SCAN optical spectrum in VASP, 4 runs (99 to 102 atoms): 324 to 597 s each on 16 vCPUs (AMD EPYC, Intel Xeon)."]}